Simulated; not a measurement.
{"formula": "Ta5W4Zn", "space_group": "P4/mmm", "property": "optical response and colour of a metal", "method": {"name": "r²SCAN", "program": "dft", "known_error": "In our tests on 21 metals, its reflectance near 633 nm missed the measured one by 4 percentage points in the median, but by 19 to 28 in copper, TiN and AuAl₂, and in an earlier test by 38 in VN."}, "notes": ["The spectrum is that of independent particles, without local fields or spin–orbit coupling. The free electrons' damping isn't calculated, but taken as 0.1 eV. The transitions between bands are smeared by 0.1 eV, and their lifetimes, which would smooth peaks and dips, are left out.", "A reflectance is a flat surface's at normal incidence, and the colour is that of its mirror reflection in daylight. They and ε are means over polarisations. The film is free-standing and has that mean ε, and the sunlight is AM1.5G. The sphere is far smaller than the wavelength, and a value for a range is a mean over photon energy.", "The lowest plasmon is taken as the first energy at which ε₁ rises through zero with an ε₂ under 2, or under 5 if that zero is sharp. The strongest peak of energy loss can lie far higher. Over 8 eV ε₁ often grazes zero, so the plasmon can be many eV wide, and another zero could have counted. Its energy hasn't been tested against measurement."], "structure": {"cell": {"a": 3.25, "c": 15.749}, "sites": [["Ta", "1a", 0, 0, 0], ["Ta", "2g", 0, 0, 0.2039], ["Ta", "2g", 0, 0, 0.4029], ["W", "2h", 0.5, 0.5, 0.1015], ["W", "2h", 0.5, 0.5, 0.3066], ["Zn", "1d", 0.5, 0.5, 0.5]], "relaxed_in": "r²SCAN", "starting_structure": "a calculated one from the Alexandria database"}, "values": {"unscreened_plasma_energy_of_free_electrons_eV": 4.98, "least_unscreened_plasma_energy_over_polarisations_eV": 2.83, "polarisation_of_plasmon_and_onset": "across c", "lowest_plasmon_eV": 23.04, "interband_onset_eV": null, "reflectance_percent": {"450 nm": 50, "550 nm": 55, "633 nm": 56, "650 nm": 57}, "permittivity_at_633_nm": {"ε1": -0.15, "ε2": 23}, "interband_ε2": {"0.5 eV": 71, "0.75 eV": 58, "1 eV": 42, "1.25 eV": 36, "1.5 eV": 25, "2 eV": 22, "3 eV": 18, "5 eV": 17}, "plasmonic_quality_−ε1/ε2_at_633_nm": 0.01, "colour_CIELAB": {"L*": 79, "a*": 0, "b*": 4, "C*": 4}, "sunlight_absorbed_by_an_opaque_piece_percent": 39, "daylight_through_a_10_nm_film_percent": 20, "width_of_hyperbolic_range_eV": 0.0, "absorption_of_a_small_sphere_in_water_um2_per_um3": {"400 to 700 nm": 12, "700 to 1350 nm": 4.5}, "mean_interband_ε2_from_800_to_2500_nm": 45}, "ground_state": {"method": "r²SCAN", "program": "dft", "energy_above_hull_meV_per_atom": 39, "magnetic_order": "none"}, "notes_on_the_results": {"notes": ["The free electrons' plasma energy is 4.98 eV (5.8 across c and 2.8 along c). The plasmon is given for light polarised across c, where the crystal conducts best. That polarisation's ε₁ first rises through zero at 1.48 eV, but with an ε₂ of 25 that is too damped to count as a plasmon. The lowest zero that is sharp, or has little loss, is the plasmon at 23.04 eV.", "Up to 8 eV, the mean ε₂ of the transitions between bands has a local peak of 18 at 5.2 eV. For light polarised across c, the ε₂ of the transitions between bands is already over 1 at 0.3 eV, the lowest energy that is looked at, so no onset is given. A clear window, in which it stays under 1 just above the plasmon, is looked for only where the plasmon lies under 5 eV.", "The absorption of a small sphere of it in water has no strong, clear peak between 0.5 and 5 eV, but rises to 30 μm² per μm³ by 5 eV. The sphere's plasmon needs ε₁ near −3.5 and a small ε₂.", "From 1.49 eV to 1.78 eV, ε₁ is negative for one polarisation and positive for another, and that is the widest of several such stretches. But to count as hyperbolic it has to be larger in size than ε₂ in both, and no such range is 0.05 eV wide. Within that stretch it comes nearest at 1.60 eV, where ε is 2.8 + 27i across c and −12 + 23i along c."]}, "run_times": {"this_property": ["r²SCAN single point with independent-particle optics (10 atoms, 507 k-points, 163 bands, k·p interpolation between the k-points): 2.3 min on 4 vCPUs (AMD EPYC)."]}}